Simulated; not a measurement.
{"molecule": "Sn(acac)", "what": "The cross section and rate for the ionisation of (acetylacetonato)tin by electrons, with its polarisability, in the gas", "formula": "C5H7O2Sn", "ligands": {"acac": "acetylacetonato"}, "about": "Each species is calculated as one molecule in vacuum, in its lowest form found. Molecules are chosen to fill series, and some have never been made.", "series": ["The ions of M(acac), in the gas", "The ions of SnX, in the gas"], "method": {"structure": "The lowest form found of the neutral, a doublet, from starts that the learned potential OrbMol-v2 proposed. It was relaxed in ωB97X-D3(BJ), in PySCF.", "cross_section": "The binary-encounter-Bethe (BEB) model of Kim and Rudd (Phys. Rev. A 50, 3954), a formula with no fitted constant, on the binding and kinetic energies of Hartree–Fock orbitals from PySCF 2.15.1. Those are in def2-TZVP. The level with the largest share (95%) of the orbital that ωB97X-D3(BJ)'s ion lacks is moved to ωB97M-V's vertical ionisation energy, as is any that lies above that, and the others keep Hartree–Fock's energies, which are often too deep. The rates depend strongly on those levels, so they're rougher than the peak. It's the total over all the ions that a collision gives, but leaves out excitation followed by autoionisation. Orbitals of like energies are listed together. Atoms beyond Ne have that basis uncontracted, and SBKJC core potentials, after Huo and Kim (Chem. Phys. Lett. 319, 576). Ionisation from those cores is left out.", "on_G₀W₀'s_levels": "The same sum, on ωB97X-D3(BJ)'s orbitals in that basis, with their binding energies from PySCF's G₀W₀ (density-fitted, by analytic continuation), and with no level moved. Each estimates a band of the photoelectron spectrum, without spin–orbit coupling, though beyond about 20 eV a real band often breaks up into satellites. Levels that DFT puts deeper than 40 eV only keep DFT's energies, and are marked so. A level's make-up is Löwdin's, in the free atoms' orbitals. Each spin has levels of its own, which only roughly stand for the ion's multiplets.", "dipole_and_polarisability": "ωB97M-V without its VV10 term, in PySCF, with all electrons in x2c-TZVPPall and diffuse functions. The polarisability is the electronic part alone, from the dipole in small static fields."}, "checks_against_measurements": ["On 13 measured peak cross sections of main-group molecules (etchants, CO2 and halides of Si, Ga, Ge and Sn), BEB on Hartree–Fock's levels is off by a mean of 1.54 Å² (20.6%), and it misses the limits that were set beforehand (20% in values, 50% in their differences, and 85% of those with the right sign). Its mean signed error is -9.8%, and its largest is 3.71 Å². Its differences between related molecules are 38% off, and 10 of the 11 that are clearly not zero have the right sign. On those 13, BEB on G₀W₀'s levels is off by 22.7%, and misses the limits too. On 7 more (alcohols, oxides of nitrogen and C2H2), which are too few to judge, the two are off by 12.5% and 20.6%, or 16.1% and 19.5% with a rough value for SiMe4.", "The rates, and the cross sections away from the peak, aren't checked.", "On 240 measured photoelectron bands up to 20 eV, of 50 small closed-shell molecules with no metal (matched in order), G₀W₀ is off by a mean of 0.24 eV (1.6%) and at most 1.0 eV, which passes the limit of 3% that was set beforehand. On 58 measured first bands of closed shells, many with heavy atoms, G₀W₀ is off by a mean of 0.15 eV (1.3%) and at most 0.5 eV, which passes the limit of 3% that was set beforehand. Radicals' aren't checked.", "On 16 measured polarisabilities (of hydrides, halides, three metallocenes and OsO4), ωB97M-V is off by a mean of 0.31 Å³ (3.6%), which passes the limit of 6% that was set beforehand, as do its trends. It had no case like this one, so this counts as unchecked."], "vertical_ionisation_energy_eV": {"ωB97M-V": 5.79, "PBE0-D3(BJ)": 5.79, "r²SCAN-D4": 5.85, "B2GP-PLYP-D3(BJ)": 5.74, "CCSD(T)": 5.81}, "Hartree–Fock_orbitals_[binding_eV,kinetic_eV,electrons]": [[6.1, 12.6, 1, "moved to the ionisation energy"], [9.5, 36.7, 1], [9.7, 34.6, 1], [9.9, 19.2, 1], [11.0, 26.7, 1], [11.9, 58.7, 2], [13.9, 48.5, 2], [14.1, 47.8, 2], [14.6, 38.6, 2], [15.1, 32.9, 2], [15.6, 29.2, 2], [16.0, 37.4, 2], [16.4, 31.5, 2], [16.7, 46.1, 2], [17.0, 32.5, 2], [18.4, 37.4, 2], [18.9, 48.7, 2], [21.0, 47.4, 2], [22.3, 47.0, 2], [26.3, 37.6, 2], [27.8, 40.2, 2], [29.3, 44.4, 2], [37.8, 69.9, 4], [306.9, 435.9, 10], [559.5, 794.4, 4]], "BEB_cross_section_Å²": {"8 eV": 0.926, "10 eV": 1.66, "12 eV": 2.66, "15 eV": 4.22, "20 eV": 7.57, "30 eV": 12.7, "50 eV": 16.9, "70 eV": 17.8, "100 eV": 17.3, "200 eV": 13.7, "500 eV": 8.09, "1000 eV": 4.91}, "its_peak": {"eV": 72, "Å²": 17.8}, "BEB_rate_coefficient_for_Maxwellian_electrons_m³_per_s": {"kT = 2 eV": {"value": 2.2e-15, "with_the_methods'_highest_and_lowest_ionisation_energies": [2.1e-15, 2.3e-15]}, "kT = 3 eV": {"value": 8.9e-15, "with_the_methods'_highest_and_lowest_ionisation_energies": [8.7e-15, 9.1e-15]}, "kT = 5 eV": {"value": 3.6e-14, "with_the_methods'_highest_and_lowest_ionisation_energies": [3.5e-14, 3.6e-14]}, "kT = 10 eV": {"value": 1.4e-13, "with_the_methods'_highest_and_lowest_ionisation_energies": [1.4e-13, 1.4e-13]}}, "on_G₀W₀'s_levels": {"G₀W₀_levels_[binding_eV,kinetic_eV,electrons,make-up]": [[5.9, 13.7, 1, "90% Sn 5p"], [9.2, 39.7, 2, "62% C 2p, 30% O 2p"], [9.8, 27.7, 1, "50% Sn 5s, 22% O 2p"], [10.3, 61.8, 2, "66% O 2p, 28% C 2p"], [10.4, 34.6, 1, "37% Sn 5s, 34% O 2p"], [12.2, 49.7, 1, "52% O 2p"], [12.5, 47.9, 2, "51% O 2p, 24% C 2p"], [12.7, 48.8, 1, "56% O 2p, 29% C 2p"], [13.4, 38.5, 2, "42% C 2p, 32% O 2p"], [13.9, 34.7, 2, "58% C 2p, 31% H 1s"], [14.6, 30.1, 2, "56% C 2p, 36% H 1s"], [14.7, 35.9, 2, "48% C 2p"], [14.9, 45.3, 2, "52% C 2p, 33% O 2p"], [15.3, 31.4, 3, "58% C 2p"], [15.5, 32.2, 1, "59% C 2p, 23% O 2p"], [16.5, 36.3, 2, "54% C 2p"], [16.8, 49.1, 2, "43% O 2p, 38% C 2p"], [18.5, 45.8, 2, "46% O 2p"], [19.6, 47.2, 2, "38% C 2p, 27% C 2s"], [22.9, 38.6, 2, "44% C 2s, 31% C 2p"], [24.2, 41.2, 2, "48% C 2s, 22% C 2p"], [25.0, 45.3, 2, "54% C 2s, 22% C 2p"], [31.7, 70.4, 4, "57% O 2s"], [280.8, 435.5, 10, "99% C 1s", "DFT's"], [523.2, 793.8, 4, "100% O 1s", "DFT's"]], "BEB_cross_section_Å²": {"8 eV": 0.789, "10 eV": 1.55, "12 eV": 2.69, "15 eV": 4.65, "20 eV": 8.83, "30 eV": 14.7, "50 eV": 19.3, "70 eV": 20.2, "100 eV": 19.5, "200 eV": 15.4, "500 eV": 9.03, "1000 eV": 5.48}, "its_peak": {"eV": 71, "Å²": 20.2}, "BEB_rate_coefficient_for_Maxwellian_electrons_m³_per_s": {"kT = 2 eV": 2e-15, "kT = 3 eV": 9e-15, "kT = 5 eV": 3.9e-14, "kT = 10 eV": 1.6e-13}, "agreement": "Its first level, at 5.93 eV, is 3% above ωB97M-V's vertical ionisation energy without its spin–orbit shift. Its peak is 14% above that on Hartree–Fock's levels, and its rate at kT = 3 eV is 2% above theirs."}, "in_ωB97M-V": {"dipole_moment_D": 2.99, "mean_polarisability_Å³": 18.4}, "atoms_in_ωB97X-D3(BJ)_Å": "Sn 0.000 0.000 0.000; C -3.557 -1.451 2.280; C -2.754 -1.003 1.083; O -1.545 -0.693 1.335; C -3.367 -0.958 -0.182; C -2.747 -0.562 -1.381; C -3.541 -0.566 -2.663; O -1.536 -0.184 -1.502; H -3.059 -2.321 2.735; H -4.591 -1.711 2.021; H -3.555 -0.645 3.029; H -4.414 -1.256 -0.239; H -4.578 -0.895 -2.517; H -3.533 0.449 -3.089; H -3.042 -1.227 -3.388", "run_times": ["ωB97X-D3(BJ) relaxations of a neutral species, with its vibrations, and its single points in four functionals and with spin–orbit coupling, and its ions at that structure, its Hartree–Fock orbitals and its dipole in small fields, in PySCF (15 atoms): 1,279 s on 8 vCPUs (AMD EPYC).", "ωB97X-D3(BJ) single points of a neutral and its cation, with the neutral's Hartree–Fock orbitals and G0W0 levels, in PySCF (15 atoms): 260 s on 8 vCPUs (Intel Xeon)."]}